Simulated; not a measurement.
{"formula": "Cu6ZnO8", "space_group": "Fm-3m", "property": "vacancy", "of": {"defect": "Cu vacancy", "charge": 0}, "method": {"name": "r²SCAN supercell, relaxed in a fixed cell", "program": "dft", "known_error": "In 25 pure metals the vacancy's energy was 0.3 eV from the measured one on average and up to 1.1 eV off; no alloy or metallic compound was checked, and of magnetic compounds only two oxides, whose O vacancies were 0.3 and 0.9 eV too high."}, "notes": ["It is in a ferrimagnetic supercell of 90 atoms that repeats every 11.0 Å.", "In the compound the chemical potential of Cu is at most its element's, and wherever it is lower, the vacancy costs less by as much.", "The remaining notes are on the crystal's structure and ground state.", "Without a U, r²SCAN can turn an insulating oxide or halide with moments into a metal.", "r²SCAN can give a metal moments that are too large, or that the real one lacks, and can choose the wrong order."], "caution": "The crystal's structure or ground state is in some doubt; see the notes after the results.", "structure": {"cell": {"a": 9.012}, "sites": [["Cu", "24d", 0, 0.25, 0.25], ["Zn", "4a", 0, 0, 0], ["O", "32f", 0.1417, 0.1417, 0.1417]], "relaxed_in": "r²SCAN", "starting_structure": "a calculated one, made by putting other elements into a structure from the Materials Project or the Crystallography Open Database and relaxing it with the learned potential PET-OMat"}, "values": {"formation_energy_with_its_atom_put_in_its_element_eV": 2.82, "the_same_with_no_atom_moved_eV": 3.39, "element_as": "fcc Cu (space group Fm-3m)", "change_of_net_moment_muB": -1.2}, "ground_state": {"method": "r²SCAN", "program": "dft", "energy_above_hull_meV_per_atom": 46, "magnetic_order": "ferrimagnetic", "kind_of_order_is_decided_in_this_method": false}, "notes_on_the_results": {"notes": ["A magnetic order or a slight distortion makes its Cu atoms unlike, and this is the cheapest that was calculated.", "Relaxing moves the nearest atoms: 4 O by 0.19 Å outwards.", "A learned potential (PET-OMat) gave DFT its first guesses, and found no other low minimum by pushing the atoms around this vacancy. Also relaxed: another Cu from its first guess, 0.04 eV higher (its largest move is O's 0.22 Å); a third Cu from its first guess, 0.06 eV higher (its largest move is O's 0.18 Å); a third Cu from a pushed guess, 0.70 eV higher (its largest move is O's 0.67 Å and its shortest new contact is O–O at 1.43 Å); another Cu from a pushed guess, 0.76 eV higher. Part of that comparison is only on the relaxation's coarser k-points.", "The remaining notes are on the crystal's structure and ground state.", "The magnetic order is undecided, since the lowest states are too close to rank with confidence.", "In its magnetic order, a distortion strains the crystal by up to 0.7% and shifts atoms by up to 0.03 Å, which is averaged out in the structure that is given."]}, "run_times": {"this_property": ["The learned potential PET-OMat, relaxations of a supercell with a vacancy (89 atoms, 3 defect positions): 89 s on 16 vCPUs (AMD EPYC).", "r²SCAN relaxation in a fixed cell, 6 runs (20 k-points, spin-polarised): from 2.0 min (90 atoms, 5 steps) to 16 min (89 atoms, 6 steps) on 16 vCPUs (Intel Xeon), summing to 32 min.", "r²SCAN single point, 7 runs (spin-polarised): from 56 s (15 atoms, 810 k-points) to 15 min (89 atoms, 135 k-points) on 16 vCPUs (Intel Xeon), summing to 39 min.", "r²SCAN single point (15 atoms, 120 k-points, spin-polarised): 42 s on 4 vCPUs (Intel Xeon).", "Together these used 20 vCPU-hours.", "Its runs, timed or not, include those on the perfect crystal, but not any shared ones behind its element's energy."]}}